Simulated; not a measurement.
{"formula": "Sr3MnTi2O9", "space_group": "P-3m1", "property": "phonon spectrum", "method": {"name": "harmonic phonons by finite displacements in r²SCAN+U", "program": "The DFT code for the forces and phonopy 4.13 for the interpolation, with our own scripts for the force constants and sums", "known_error": "In our tests of r²SCAN on magnetic insulators, mostly with a U, the highest optical frequency at Γ, without any longitudinal shift, was typically 1% from the measured one and at worst 35% (17 crystals), and the entropy, which lacks the spins' part, up to 22% too low (4)."}, "notes": ["The force constants are from frozen waves at 6 distinct wavevectors, on a superlattice that is at least 10 Å across.", "Its magnetic state has less symmetry than its space group, as has any distortion that comes with it, which can split modes, and where it makes two kinds of one named point, the softer is listed.", "The LO–TO splitting is from Born charges and ε∞ found by perturbation theory with PBEsol+U, on the crystal as relaxed in PBEsol+U, with a U of 3.9 eV on Mn, so the longitudinal modes and the highest frequency are less sure than the rest.", "The optical frequencies at Γ are without the shift of the longitudinal modes.", "The sums over the modes are given whether or not the crystal survives to each temperature, and leave out anharmonicity, thermal expansion and the spins' part.", "An instability between the calculated wavevectors could be missed, as could a weak one to a uniform strain.", "The Debye temperature is that of a Debye spectrum with the same mean frequency, and can lie far from the usual one, which rests on the sound waves.", "The dispersion's lines are in the reciprocal axes of the conventional cell, and run from Γ up to the wave that doubles the primitive cell. A point with * is interpolated, which is least sure for the lowest branches, and can make a real mode imaginary. At ζ = 0 the longitudinal modes have their shift for that direction. The moments make some equivalent directions unlike. Each line is only one of those, and its indices don't say which.", "The remaining notes are on the crystal's structure and ground state.", "In our tests on oxides, the gap in r²SCAN with a U missed measured ones by 0.5 eV on average, and was about as often too wide as too narrow.", "r²SCAN+U can choose the wrong magnetic order, or give one to a crystal that really has none."], "caution": "The crystal's structure or ground state is in some doubt; see the notes after the results.", "structure": {"cell": {"a": 5.473, "c": 6.705}, "sites": [["Sr", "1a", 0, 0, 0], ["Sr", "2d", "1/3", "2/3", 0.3359], ["Mn", "1b", 0, 0, 0.5], ["Ti", "2d", "1/3", "2/3", 0.8301], ["O", "3e", 0.5, 0, 0], ["O", "6i", 0.1639, 0.8361, 0.6634]], "relaxed_in": "r²SCAN+U (U = 1.7 eV on Mn and 1.4 eV on Ti)", "starting_structure": "a calculated one from the Alexandria database"}, "values": {"has_imaginary_modes": false, "highest_frequency_cm-1": 834, "optical_frequencies_at_gamma_cm-1": [118, 127, 129, 129, 130, 130, 149, 150, 150, 155, 160, 160, 162, 162, 163, 214, 215, 221, 286, 286, 287, 363, 372, 375, 375, 387, 387, 423, 424, 432, 432, 476, 476, 513, 514, 538, 538, 540, 546, 548, 796, 830], "highest_longitudinal_frequency_at_gamma_cm-1": 833, "frequencies_at_zone_boundary_cm-1": {"A": [45, 46, 47, 88, 88, 96, 96, 122, 136, 145, 145, 145, 183, 184, 184, 184, 225, 228, 240, 266, 266, 267, 318, 319, 336, 336, 352, 353, 430, 431, 431, 442, 442, 442, 481, 489, 516, 517, 534, 535, 550, 551, 778, 781, 834], "M": [91, 105, 106, 110, 116, 119, 121, 122, 124, 138, 188, 192, 194, 211, 211, 223, 249, 256, 258, 259, 286, 287, 326, 332, 335, 343, 347, 363, 374, 378, 384, 461, 467, 470, 472, 502, 507, 517, 525, 529, 545, 551, 770, 792, 799], "L": [113, 114, 114, 117, 119, 119, 121, 131, 162, 163, 170, 172, 178, 207, 211, 217, 228, 238, 244, 256, 282, 295, 316, 326, 326, 346, 353, 356, 361, 404, 406, 426, 431, 483, 493, 502, 510, 516, 520, 525, 542, 555, 743, 787, 812]}, "dispersion_cm-1": {"(ζ, 0, 0)": {"ζ = 0": [0, 0, 0, 118, 127, 129, 129, 130, 131, 149, 150, 155, 160, 160, 160, 162, 163, 173, 214, 221, 286, 286, 287, 363, 372, 375, 375, 382, 387, 423, 424, 431, 432, 461, 476, 477, 513, 514, 538, 540, 546, 548, 739, 796, 830], "ζ = 1/4*": [71, 75, 110, 116, 119, 124, 128, 128, 130, 132, 169, 172, 177, 188, 191, 192, 218, 225, 237, 255, 276, 294, 306, 313, 324, 349, 365, 368, 391, 412, 419, 440, 457, 471, 483, 492, 509, 512, 533, 533, 545, 551, 758, 788, 816], "ζ = 1/2": [91, 105, 106, 110, 116, 119, 121, 122, 124, 138, 188, 192, 194, 211, 211, 223, 249, 256, 259, 259, 285, 287, 328, 332, 335, 344, 346, 364, 374, 378, 386, 461, 467, 470, 472, 502, 507, 517, 526, 529, 545, 553, 770, 792, 799]}, "(ζ, ζ, 0)": {"ζ = 0": [0, 0, 0, 118, 127, 129, 129, 129, 131, 150, 150, 155, 160, 160, 160, 162, 163, 173, 214, 221, 286, 286, 287, 363, 372, 375, 375, 382, 387, 423, 424, 431, 432, 461, 476, 477, 513, 514, 538, 540, 546, 548, 739, 796, 830], "ζ = 1/3*": [104, 110, 111, 111, 116, 116, 130, 133, 133, 160, 170, 170, 201, 204, 204, 258, 261, 262, 276, 277, 277, 293, 307, 308, 323, 323, 331, 398, 400, 401, 419, 419, 425, 489, 489, 502, 506, 507, 507, 523, 548, 549, 770, 800, 801], "ζ = 1/2": [91, 105, 106, 110, 116, 119, 121, 122, 124, 138, 188, 192, 194, 211, 211, 223, 249, 256, 259, 259, 285, 287, 328, 332, 335, 344, 346, 364, 374, 378, 386, 461, 467, 470, 472, 502, 507, 517, 526, 529, 545, 553, 770, 792, 799]}, "(0, 0, ζ)": {"ζ = 0": [0, 0, 0, 125, 127, 129, 129, 130, 130, 149, 150, 150, 160, 160, 162, 162, 163, 175, 214, 215, 286, 286, 287, 358, 372, 375, 375, 387, 387, 423, 424, 432, 432, 459, 477, 482, 513, 514, 538, 538, 546, 548, 738, 796, 833], "ζ = 1/4*": [55, 55, 91, 95, 97, 98, 114, 114, 122, 140, 142, 142, 164, 164, 179, 188, 188, 211, 239, 239, 280, 299, 300, 301, 343, 344, 392, 392, 409, 417, 417, 441, 442, 457, 470, 491, 515, 516, 536, 536, 549, 550, 753, 794, 834], "ζ = 1/2": [45, 46, 47, 88, 88, 96, 96, 122, 136, 145, 145, 145, 183, 184, 184, 184, 225, 228, 240, 266, 266, 267, 318, 319, 336, 336, 352, 353, 430, 431, 431, 442, 442, 442, 481, 489, 516, 517, 534, 535, 550, 551, 778, 781, 834]}}, "density_of_states": {"bin_width_cm-1": 50, "percent_of_modes": [0, 3, 19, 9, 9, 9, 9, 8, 6, 7, 12, 2, 0, 0, 0, 4, 2]}, "mean_frequency_cm-1": 332, "mean_frequency_by_element_cm-1": {"Sr": 133, "Mn": 340, "Ti": 312, "O": 403}, "debye_temperature_of_the_mean_frequency_K": 638, "widest_gap_cm-1": 182, "branch_groups": [{"branches": 42, "range_cm-1": [0, 556], "kinetic_energy_percent": {"O": 58, "Sr": 21, "Ti": 14}}, {"branches": 3, "range_cm-1": [738, 834], "kinetic_energy_percent": {"O": 94}}], "zero_point_energy_meV_per_atom": 61.8, "vibrational_free_energy_meV_per_atom": {"50 K": 62, "100 K": 60, "200 K": 51, "298 K": 33, "600 K": -57, "1000 K": -232}, "vibrational_entropy_J_per_K_mol_atoms": {"50 K": 1.1, "100 K": 4.8, "200 K": 13.3, "298 K": 20.5, "600 K": 35.7, "1000 K": 47.9}, "isochoric_heat_capacity_J_per_K_mol_atoms": {"50 K": 2.9, "100 K": 8.5, "200 K": 16.0, "298 K": 19.7, "600 K": 23.3, "1000 K": 24.3}, "isochoric_specific_heat_at_298_K_J_per_g_K": 0.531, "mean_on_site_force_constant_N_per_m": {"Sr": 107, "Mn": 429, "Ti": 325, "O": 185}, "rms_displacement_along_one_axis_at_298_K_Å": {"Sr": 0.077, "Mn": 0.049, "Ti": 0.058, "O": 0.084}, "rms_displacement_along_one_axis_at_0_K_Å": {"Sr": 0.04, "Mn": 0.033, "Ti": 0.037, "O": 0.058}, "rms_displacement_by_axis_at_298_K_Å": {"Sr": {"c": 0.077, "perpendicular to c": 0.077}, "Mn": {"c": 0.05, "perpendicular to c": 0.049}, "Ti": {"c": 0.058, "perpendicular to c": 0.058}, "O": {"c": 0.084, "perpendicular to c": 0.084}}}, "ground_state": {"method": "r²SCAN+U", "program": "dft", "energy_above_hull_meV_per_atom": 0, "magnetic_order": "antiferromagnetic"}, "notes_on_the_results": {"notes": ["The zone's boundary is listed only where a wave doubles the cell. The softest mode there has 100% of its kinetic energy on O. O moves furthest.", "The forces are those of its calculated antiferromagnetic order at 0 K.", "The remaining notes are on the crystal's structure and ground state.", "A non-collinear magnetic order, of which none was calculated, is likely to be lower."]}, "run_times": {"this_property": ["r²SCAN+U single point, 132 runs (spin-polarised): from 16 s (30 atoms, 72 k-points) to 71 s (60 atoms, 36 k-points) on 16 vCPUs (AMD EPYC), summing to 99 min.", "PBEsol+U single point (30 atoms, 32 k-points, spin-polarised): 21 s on 4 vCPUs (AMD EPYC).", "PBEsol+U single point (30 atoms, 120 k-points, spin-polarised): 22 s on 16 vCPUs (AMD EPYC).", "PBEsol+U relaxation (30 atoms, 32 k-points, spin-polarised, 6 steps): 15 s on 16 vCPUs (AMD EPYC).", "PBEsol+U single point with band energies, 2 runs (30 atoms, 120 k-points, spin-polarised): 26 s (bands at 38 k-points) and 41 s (bands at 75 k-points) on 16 vCPUs (AMD EPYC).", "PBEsol+U DFPT permittivity and Born charges with their ground state (30 atoms, 48 k-points, further k-points of its own for the field's response, spin-polarised): 2.0 min on 16 vCPUs (AMD EPYC).", "phonopy, phonon spectrum and thermal properties from given force constants (15 atoms): 6 s on 4 vCPUs (AMD EPYC).", "phonopy, phonon density of states from given force constants (15 atoms): 3 s on 4 vCPUs (AMD EPYC).", "phonopy, phonon dispersion from given force constants (15 atoms): 2 s on 4 vCPUs (AMD EPYC).", "Together these used 27 vCPU-hours."]}}